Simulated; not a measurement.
{"formula": "CoPt2", "space_group": "I4/mmm", "property": "magnetic ground state among collinear orders", "method": {"name": "r²SCAN", "program": "dft", "known_error": "On metals of V to Ni other than oxides and halides in our tests, it told rightly whether a magnet has a net moment or is an antiferromagnet in 82 of 96, made strong magnets' net moments 14% too large on average, and gave moments to 13 of 22 that have no magnetic order. Its competing phases and elements may have used any of our builds. Put on one zero, their energies agreed within 0.13 meV per atom in nine of ten, but about one magnetic run in fifty ended in another state."}, "notes": ["The moments are spins alone, and a site's is that within a sphere whose radius is about 0.4 of its atom's shortest bond.", "The values with spin–orbit coupling rest on a further run, with no atom moved and the spins started along c. All the others leave it out.", "Moments that are too large can reverse the polarisation's sign, as they do in iron.", "In our tests r²SCAN made most magnetic metals' net moments too large, a few by over half. A weak moment can be several times too large, and even a large one may not be real."], "caution": "Some of these results are doubtful; see the notes after them.", "structure": {"cell": {"a": 2.715, "c": 11.409}, "sites": [["Co", "2a", 0, 0, 0], ["Pt", "4e", 0, 0, 0.3427]], "relaxed_in": "r²SCAN", "starting_structure": "a calculated one from the Alexandria database"}, "values": {"magnetic_order": "ferromagnetic", "kind_of_order_is_decided_in_this_method": true, "net_moment_μB_per_formula_unit": 2.75, "magnetisation_T": 0.76, "site_moments_μB": {"Co": 2.25, "Pt": 0.32}, "spin_polarisation_at_fermi_level_percent": -46, "with_spin_orbit": {"sizes_of_spin_moments_μB": {"Co": 2.24, "Pt": 0.31}, "net_spin_moment_μB_per_formula_unit": 2.74}, "without_it_on_the_same_k_points": {"sizes_of_spin_moments_μB": {"Co": 2.27, "Pt": 0.32}, "net_spin_moment_μB_per_formula_unit": 2.78}, "list_of_orders": [{"order": "parallel spins", "energy_meV_per_magnetic_atom": 0}, {"order": "spins opposed in none of the Co–Co pairs at 2.71 Å and half at 6.02 Å", "energy_meV_per_magnetic_atom": 17.6}, {"order": "spins opposed in none of the Co–Co pairs at 2.71 Å and all at 6.02 Å", "energy_meV_per_magnetic_atom": 38}, {"order": "spins opposed in half of the Co–Co pairs at 2.71 Å and half at 6.02 Å", "energy_meV_per_magnetic_atom": 132}, {"order": "spins opposed in all of the Co–Co pairs at 2.71 Å and half at 6.02 Å", "energy_meV_per_magnetic_atom": 168}]}, "ground_state": {"method": "r²SCAN", "program": "dft", "energy_above_hull_meV_per_atom": 0}, "notes_on_the_results": {"notes": ["By their coarse meshes of k-points, the list's energies can be several meV off.", "The polarisation is averaged over about 0.1 eV, and is negative since it favours the minority spin.", "The crystal's relaxation moved far from the starting structure.", "The crystal's relaxation began in space group C2/m with 6 atoms in the primitive cell, and ended within 0.03 Å of the higher symmetry of space group I4/mmm.", "This is the lowest state found from 27 collinear starts. The list's distances and energies, per Co, are from rougher runs with fewer k-points, on one structure close to the final one. With the two compared states relaxed and with the full k-points, the best other state of short period (spins opposed in none of the pairs at 2.71 Å and all at 6.02 Å) lies 36 meV per Co higher. An order that turns over less often, as with two layers up and two down, or unevenly, as with one spin in four, lies closer to parallel spins, at +16.0 meV per Co with the full k-points, but isn't counted as the best other state. The list leaves out further states, from +138 up."]}}